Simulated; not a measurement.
{"formula": "Ba2OF2", "space_group": "Ibam", "property": "orbital make-up of the electronic states", "method": {"name": "r²SCAN, with Löwdin's projections of the states", "program": "our DFT code", "known_error": "In our tests on 61 crystals, our DFT code and VASP agreed within 0.05 eV on a centre and 1 point on a share nine times in ten, but another choice of orbitals often changes a share by 10 to 60% of itself, and typically moves a centre by 0.1 eV, or by 0.3 for an early metal's d and 0.7 for a metal's p."}, "notes": ["Our DFT code projects the states on free atoms' orbitals, made orthogonal by Löwdin's method, and our own script averages over energy, so counts and shares are approximate.", "A shell's centre is the mean energy of the middle 80% of its filled states, over all its element's atoms, and its marks are the means around their 10% and 90% points. Its count includes its share of the bonds, so a formally empty shell has one too.", "What a shell has below the lowest energy that is counted, as in the 2s bands of N, O and F, is left out, so its count can be short.", "Energies are from the valence-band top, and states are counted down to −12 eV, or −17 for Ba 5p. A shell may have gaps between its marks, so its centre is a mean and needn't be a level. Weight in a distant band can pull a mark far out, and the centre too.", "The shares of the highest filled and the lowest empty state are means over any states that are degenerate with them. Those within 0.3 eV can differ, since a flatter band nearby can outweigh that state.", "The empty d shell of Ba is projected on for the shares, and not for the counts.", "The d shell of Ba is wide enough to take in part of the neighbours' states, so its weight in the filled states can be too high.", "These states are calculated without spin–orbit coupling, which would split Ba 5p.", "The remaining notes are on the crystal's structure and ground state.", "The gap in r²SCAN is typically 20 to 30% too narrow, by our tests."], "caution": "Some of these results are doubtful; see the notes after them.", "structure": {"cell": {"a": 6.622, "b": 10.896, "c": 6.546}, "sites": [["Ba", "8j", 0.1845, 0.1362, 0], ["O", "4a", 0, 0, 0.25], ["F", "8g", 0, 0.3003, 0.25]], "relaxed_in": "r²SCAN", "starting_structure": "a calculated one from the Alexandria database"}, "values": {"filled_shells": {"Ba 5p": {"electrons_per_atom": 5.9, "centre_eV": -10.71, "lower_mark_eV": -11.1, "upper_mark_eV": -9.5}, "O 2p": {"electrons_per_atom": 5.5, "centre_eV": -0.27, "lower_mark_eV": -1.4, "upper_mark_eV": -0.1}, "F 2p": {"electrons_per_atom": 5.8, "centre_eV": -3.53, "lower_mark_eV": -3.8, "upper_mark_eV": -3.3}}, "shares_within_0.3_eV_of_the_valence_band_top_percent": {"O 2p": 80, "Ba 5d": 11, "F 2p": 2, "the rest": 6}, "shares_within_0.3_eV_of_the_conduction_band_bottom_percent": {"Ba 5d": 18, "F 2p": 1, "the rest": 81}, "shares_of_the_highest_filled_state_percent": {"O 2p": 85, "Ba 5d": 7, "F 2p": 5, "the rest": 3}, "shares_of_the_lowest_empty_state_percent": {"Ba 5d": 15, "the rest": 84}}, "ground_state": {"method": "r²SCAN", "program": "our DFT code", "energy_above_hull_meV_per_atom": 75, "magnetic_order": "none"}, "notes_on_the_results": {"notes": ["The highest energy at which Ba 5p holds most of the states is −9.80 eV, and the next band begins 5.90 eV above that.", "The rest of the states lies in shells that aren't named, such as most elements' outer s, or in no orbital, as between the atoms. At the conduction-band bottom it is so large that the named shells are a poor description. Most metals' empty p shells aren't projected on, so their neighbours' counts and shares take in part of that weight."]}, "run_times": {"this_property": ["Our DFT code, r²SCAN single point with density of states, 2 runs (10 atoms, 5×5×5 k-mesh, 10×10×10 k-mesh for the density of states): 16 to 19 s each on 16 vCPUs (AMD EPYC).", "Of these, the runs added for the analysis of the shells (methods run: r²SCAN) used 4.3 vCPU-minutes.", "Of these, the runs added for the analysis of the band edges (methods run: r²SCAN) used 5.1 vCPU-minutes.", "A calculation may also rest on runs that weren't added for it."]}}